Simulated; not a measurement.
{"formula": "WMoCo6", "space_group": "Pmm2", "property": "altermagnetism and spin splitting", "method": {"name": "r²SCAN", "program": "dft", "known_error": "Its classing of a given order agreed with a second analysis for all 137 antiferromagnets in our tests, so it is as sure as the calculated order and structure."}, "notes": ["The values leave out spin–orbit coupling.", "The remaining notes are on the crystal's structure and ground state.", "r²SCAN puts the magnetic metals Cr, Fe and Co too low in energy beside many of their compounds, so one that has been made can seem unstable, most of all where that element is among its competing phases.", "r²SCAN can give a metal moments that are too large, or that the real one lacks, and can choose the wrong order."], "values": {"is_altermagnet": false, "largest_spin_moment_within_a_sphere_μB": 1.53}, "structure": {"cell": {"a": 4.131, "b": 5.12, "c": 4.397}, "sites": [["W", "1a", 0, 0, 0], ["Mo", "1d", 0.5, 0.5, 0.3191], ["Co", "1b", 0, 0.5, 0.9775], ["Co", "1c", 0.5, 0, 0.343], ["Co", "2g", 0, 0.2533, 0.4959], ["Co", "2h", 0.5, 0.247, 0.8235]], "relaxed_in": "r²SCAN", "starting_structure": "a calculated one from the Open Quantum Materials Database"}, "ground_state": {"method": "r²SCAN", "program": "dft", "energy_above_hull_meV_per_atom": 113, "magnetic_order": "antiferromagnetic"}, "notes_on_the_results": {"notes": ["In the calculated order, spins are parallel out to 2.59 Å, and opposed in all of the Co1–Co3 pairs at 2.61 Å and in all of the Co2–Co4 pairs at 2.61 Å. An element's sites are numbered as they come in the structure. The real crystal's pattern can be another.", "It isn't an altermagnet, since a translation takes one spin's atoms to the other's, which makes the two spins' bands the same at every k-point. None of the orders that were searched is one."]}}